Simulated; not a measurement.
{"material": "amorphous SiO₂/largely crystalline HfO₂ with an oxide layer of 50% Rb and 50% Zr", "family": "dipole layers between amorphous silica and largely crystalline hafnia", "design": {"dopant": "Rb", "codopant": "Zr", "share": 50}, "added_cations_1e14_per_cm2": {"Rb": 3.63, "Zr": 3.63}, "method": "Learned potentials made this structure. NEP89 quenched the two films, and PET-MAD relaxed them, and then, with every mass set to 25 u, melted the middle of the stack at 5000 K, held it at 3200 K for 4.5 ps, cooled it to 1400 K in 9 ps and then to 100 K, and relaxed it. r²SCAN at 500 eV (PAW, Γ point, dipole correction) then relaxed it for up to 12 steps, towards 0.12 eV/Å. Atoms tagged 0 stayed where the potentials put them, and those tagged 2 moved as one body. The undoped stacks' and crystalline oxides' values were calculated beforehand in the DFT code, with the same PAW files. A threshold shift is the vacuum step of a blank, which is the same stack with a layer of HfO₂, less this stack's.", "check_against_measurements": "This method missed its check: for six elements, differences between mean shifts were 0.32 V off, where 0.25 was allowed and predicting no change gives 0.44. That supports a large change's direction, and not its size. The other quantities are unchecked. No measured shift was compared for Rb. No measured shift was compared for Zr.", "limits": "There is no silicon channel, gate metal or fixed charge, and the layer was put at the interface by hand. The potentials have no explicit long-range electrostatics. PET-MAD's energies favour large dipoles more than r²SCAN's do, so it probably exaggerates differences between layers. The slab's free faces can set its gap. The melt's height is fixed by an assumed volume for each oxide, which the added thickness mostly repeats.", "note": "This is one small glass. Its step scatters from glass to glass by 0.6 to 1.2 V, depending on the layer, so only the mean of many is a prediction. A state's shares are as the DFT code divides it among the atoms, and another division would give other shares.", "zero_of_the_shifts": "The blank only adds HfO₂ to HfO₂, which should shift nothing, yet its vacuum step lies 0.26 ± 0.05 V from that of the stack with no layer, for an unknown cause. So the zero of these shifts is unsure by about that much, and those from the blank were mostly more negative than the measured ones.", "threshold_shift_of_all_cells_V": {"mean": -1.13, "standard_error": 0.084, "cells": 127, "mean_from_the_stack_with_no_layer": -0.869}, "r2SCAN": {"vacuum_step_hafnia_less_silica_eV": 0.9, "slab_gap_eV": 2.821, "highest_filled_state_shares": {"O": 0.95, "Si": 0.0, "Hf": 0.02, "Rb": 0.01, "Zr": 0.02}, "lowest_empty_state_shares": {"O": 0.66, "Si": 0.3, "Hf": 0.0, "Rb": 0.03, "Zr": 0.0}, "threshold_shift_V": -2.602, "largest_force_left_eV_per_angstrom": 0.267, "dopants": {"Rb": {"effective_coordination_number": 4.64, "oxygen_bond_angstrom": 2.867, "share_of_its_oxygens_on_Si": 0.45, "share_of_its_oxygens_on_Hf": 0.41}, "Zr": {"effective_coordination_number": 4.26, "oxygen_bond_angstrom": 2.023, "share_of_its_oxygens_on_Si": 0.13, "share_of_its_oxygens_on_Hf": 0.67}}, "Si_O_Si_bridges": 47, "oxygens_on_one_Si": 2, "O_O_bonds": 0}, "structure_from_the_learned_potentials": {"cell_angstrom": [10.5, 10.5, 29.0], "elements": "O O O O O Si Si Si Si O Si Si O O O O O O O O Si Si O O Si Si O O O O Si O O Si Si O O Si O O Si Si Si Si O Si O O O O O O Si Si O O O Si O O O O O Si O O O O O Si O O Hf O Hf Hf Hf Hf O O O O O O O O O O O Hf O O O O O O O O O O O O O O Hf Hf Hf O O O O O Hf Hf Hf O O O O O Hf Hf Hf Hf Hf Hf O Hf O Hf Hf O O O O O Hf Hf O O Hf O O O Rb Rb Zr Zr O O O Zr O O O Rb O Zr O O Rb O", "tags": "011010011110010011100101011000111100001111111011100001110000000000111001221111211121211221222121121212211212212121211212122122221122111121222112111111111111111111", "positions_angstrom": [[1.5, 6.109, 8.476], [0.459, 1.795, 11.625], [10.497, 9.852, 11.72], [9.453, 1.032, 5.149], [9.515, 4.95, 12.16], [4.208, 8.184, 6.154], [9.647, 2.476, 5.944], [8.896, 6.316, 12.86], [0.465, 8.331, 11.396], [3.825, 9.442, 10.504], [7.027, 4.326, 9.399], [3.072, 6.487, 8.342], [7.533, 4.379, 7.845], [8.921, 6.259, 14.454], [8.498, 3.562, 5.53], [2.8, 2.696, 7.468], [2.033, 1.515, 9.647], [0.734, 3.912, 10.389], [4.94, 7.41, 11.768], [9.347, 2.106, 7.507], [7.524, 4.675, 6.259], [9.721, 4.547, 10.592], [7.769, 8.031, 7.587], [5.7, 3.412, 9.825], [6.704, 9.218, 7.617], [0.129, 6.849, 8.805], [7.311, 6.484, 12.397], [3.265, 4.152, 5.384], [8.193, 6.123, 5.874], [9.105, 8.671, 5.347], [1.651, 2.612, 10.774], [5.773, 2.336, 12.241], [9.324, 0.626, 9.666], [6.615, 0.889, 12.145], [9.963, 10.041, 5.66], [0.976, 9.902, 5.141], [5.645, 8.907, 6.432], [2.952, 1.328, 8.332], [6.143, 10.433, 13.326], [3.233, 3.046, 11.248], [5.998, 6.17, 11.477], [3.564, 7.901, 10.991], [9.726, 0.721, 11.239], [4.905, 3.349, 11.285], [9.67, 5.833, 9.613], [2.338, 2.895, 5.911], [8.307, 1.021, 12.052], [3.523, 6.754, 9.864], [6.587, 5.81, 9.991], [3.351, 7.867, 7.507], [0.69, 3.065, 5.779], [9.98, 10.101, 7.282], [4.397, 5.188, 6.022], [5.04, 10.199, 9.704], [5.863, 9.034, 8.979], [5.146, 4.837, 11.95], [5.934, 4.643, 5.819], [2.359, 10.478, 5.756], [3.961, 5.355, 7.59], [3.424, 9.337, 5.334], [2.252, 0.192, 7.388], [2.692, 1.472, 5.161], [4.458, 0.77, 8.596], [8.807, 7.499, 6.48], [10.143, 7.243, 7.344], [4.354, 6.725, 5.407], [0.336, 8.116, 9.796], [8.354, 3.733, 10.196], [6.091, 0.392, 10.688], [9.003, 0.622, 8.064], [7.481, 0.161, 7.634], [9.95, 7.432, 12.272], [4.089, 5.064, 23.43], [5.239, 3.313, 23.855], [8.315, 8.492, 19.672], [5.501, 3.37, 18.279], [0.443, 6.718, 18.375], [0.634, 0.037, 18.437], [10.489, 3.322, 23.859], [1.486, 8.62, 18.425], [1.695, 6.807, 20.177], [1.705, 3.356, 20.208], [2.797, 3.32, 23.806], [9.692, 5.071, 18.004], [5.559, 5.064, 22.041], [1.713, 10.4, 20.2], [6.915, 6.768, 20.132], [5.558, 8.566, 22.039], [10.485, 10.322, 23.854], [5.749, 10.446, 18.447], [8.043, 10.32, 23.805], [8.085, 8.57, 21.847], [5.56, 1.567, 22.036], [9.791, 1.589, 18.074], [2.794, 10.317, 23.802], [9.485, 10.152, 19.625], [4.263, 6.901, 20.024], [2.838, 1.572, 21.847], [6.806, 8.605, 18.299], [2.836, 8.571, 21.842], [1.831, 1.672, 18.376], [5.236, 10.316, 23.852], [5.234, 6.814, 23.854], [6.923, 5.105, 18.086], [5.632, 6.807, 18.461], [1.424, 10.322, 22.329], [3.18, 1.566, 19.829], [8.087, 5.068, 21.85], [10.485, 6.819, 23.855], [2.801, 2.198, 14.452], [8.042, 6.823, 23.805], [4.384, 1.474, 18.185], [6.677, 3.316, 22.33], [8.336, 1.6, 19.652], [1.427, 3.323, 22.331], [4.257, 10.186, 19.882], [6.992, 10.385, 20.172], [8.089, 1.572, 21.848], [6.948, 3.339, 20.141], [8.046, 3.32, 23.806], [3.086, 5.107, 19.752], [4.086, 8.565, 23.428], [9.337, 8.569, 23.433], [8.291, 5.024, 19.641], [6.673, 6.816, 22.33], [9.34, 5.069, 23.434], [2.792, 6.821, 23.798], [4.092, 1.566, 23.43], [1.719, 5.096, 18.296], [0.479, 3.404, 18.408], [6.675, 10.318, 22.329], [0.308, 8.571, 22.043], [4.236, 3.344, 19.886], [9.455, 3.331, 19.879], [4.065, 8.295, 17.877], [6.265, 7.245, 16.084], [9.34, 1.571, 23.434], [3.05, 8.523, 19.774], [0.31, 1.575, 22.043], [2.838, 5.066, 21.845], [1.422, 6.82, 22.326], [9.47, 6.807, 19.902], [6.947, 1.636, 18.174], [0.308, 5.07, 22.041], [5.647, 4.82, 14.793], [2.889, 0.117, 13.037], [2.57, 8.553, 16.444], [5.816, 9.121, 15.002], [4.428, 5.208, 18.194], [9.344, 8.038, 17.681], [1.119, 3.14, 16.484], [2.847, 2.103, 16.297], [5.599, 10.335, 16.396], [2.081, 8.017, 11.741], [4.552, 3.256, 16.51], [9.27, 1.123, 15.386], [7.968, 9.023, 15.084], [8.261, 7.449, 16.083], [1.255, 7.115, 16.377], [3.84, 8.607, 14.844], [1.221, 4.968, 14.604], [1.692, 10.388, 16.49]]}, "structure_after_r2SCAN": {"cell_angstrom": [10.5, 10.5, 29.0], "elements": "O O O O O Si Si Si Si O Si Si O O O O O O O O Si Si O O Si Si O O O O Si O O Si Si O O Si O O Si Si Si Si O Si O O O O O O Si Si O O O Si O O O O O Si O O O O O Si O O Hf O Hf Hf Hf Hf O O O O O O O O O O O Hf O O O O O O O O O O O O O O Hf Hf Hf O O O O O Hf Hf Hf O O O O O Hf Hf Hf Hf Hf Hf O Hf O Hf Hf O O O O O Hf Hf O O Hf O O O Rb Rb Zr Zr O O O Zr O O O Rb O Zr O O Rb O", "tags": "011010011110010011100101011000111100001111111011100001110000000000111001221111211121211221222121121212211212212121211212122122221122111121222112111111111111111111", "positions_angstrom": [[1.5, 6.109, 8.476], [0.549, 1.853, 11.611], [10.579, 9.905, 11.674], [9.453, 1.032, 5.149], [9.564, 4.974, 12.122], [4.208, 8.184, 6.154], [9.647, 2.476, 5.944], [8.979, 6.349, 12.835], [0.539, 8.383, 11.374], [3.911, 9.506, 10.555], [7.04, 4.363, 9.411], [3.072, 6.487, 8.342], [7.533, 4.379, 7.845], [9.139, 6.265, 14.411], [8.498, 3.562, 5.53], [2.8, 2.696, 7.468], [2.055, 1.541, 9.641], [0.748, 3.939, 10.319], [5.001, 7.432, 11.747], [9.347, 2.106, 7.507], [7.524, 4.675, 6.259], [9.739, 4.57, 10.561], [7.769, 8.031, 7.587], [5.691, 3.5, 9.81], [6.704, 9.218, 7.617], [0.143, 6.875, 8.812], [7.396, 6.543, 12.402], [3.265, 4.152, 5.384], [8.193, 6.123, 5.874], [9.105, 8.671, 5.347], [1.705, 2.679, 10.742], [5.862, 2.367, 12.132], [9.402, 0.631, 9.634], [6.764, 0.992, 12.001], [9.963, 10.041, 5.66], [0.976, 9.902, 5.141], [5.645, 8.907, 6.432], [2.952, 1.328, 8.332], [6.406, 10.484, 13.148], [3.27, 3.137, 11.178], [6.08, 6.203, 11.502], [3.633, 7.951, 10.996], [9.833, 0.781, 11.203], [4.941, 3.421, 11.313], [9.665, 5.868, 9.592], [2.338, 2.895, 5.911], [8.432, 1.179, 11.95], [3.54, 6.82, 9.845], [6.653, 5.859, 10.0], [3.351, 7.867, 7.507], [0.69, 3.065, 5.779], [9.98, 10.101, 7.282], [4.397, 5.188, 6.022], [5.102, 10.237, 9.704], [5.854, 9.027, 8.964], [5.214, 4.892, 11.985], [5.934, 4.643, 5.819], [2.359, 10.478, 5.756], [3.961, 5.355, 7.59], [3.424, 9.337, 5.334], [2.252, 0.192, 7.388], [2.692, 1.472, 5.161], [4.458, 0.77, 8.596], [8.807, 7.499, 6.48], [10.143, 7.243, 7.344], [4.354, 6.725, 5.407], [0.406, 8.15, 9.77], [8.377, 3.752, 10.166], [6.245, 0.463, 10.545], [9.003, 0.622, 8.064], [7.481, 0.161, 7.634], [10.028, 7.456, 12.211], [4.768, 5.759, 23.125], [5.918, 4.008, 23.55], [8.945, 9.14, 19.367], [6.18, 4.043, 17.947], [1.052, 7.37, 18.098], [1.291, 0.75, 18.079], [11.168, 4.018, 23.554], [2.016, 9.287, 18.116], [2.344, 7.506, 19.878], [2.388, 4.018, 19.882], [3.476, 4.016, 23.5], [10.352, 5.71, 17.653], [6.238, 5.76, 21.736], [2.349, 11.092, 19.867], [7.584, 7.442, 19.852], [6.237, 9.261, 21.733], [11.164, 11.017, 23.548], [6.405, 11.134, 18.186], [8.722, 11.016, 23.499], [8.764, 9.265, 21.542], [6.239, 2.263, 21.731], [10.468, 2.312, 17.714], [3.473, 11.013, 23.496], [10.106, 10.811, 19.183], [4.879, 7.585, 19.762], [3.517, 2.268, 21.541], [7.371, 9.281, 18.058], [3.515, 9.267, 21.536], [2.528, 2.341, 18.027], [5.915, 11.012, 23.546], [5.912, 7.51, 23.548], [7.688, 5.936, 17.73], [6.232, 7.502, 18.227], [2.103, 11.018, 22.023], [3.842, 2.251, 19.527], [8.766, 5.764, 21.544], [11.164, 7.514, 23.55], [3.539, 2.634, 14.138], [8.721, 7.518, 23.499], [5.072, 2.178, 17.877], [7.356, 4.012, 22.024], [9.025, 2.295, 19.338], [2.106, 4.018, 22.025], [4.893, 10.859, 19.56], [7.664, 11.107, 19.865], [8.768, 2.267, 21.543], [7.634, 4.052, 19.775], [8.725, 4.015, 23.501], [3.757, 5.78, 19.473], [4.765, 9.261, 23.122], [10.016, 9.265, 23.127], [8.984, 5.706, 19.362], [7.352, 7.512, 22.024], [10.019, 5.764, 23.128], [3.471, 7.517, 23.492], [4.771, 2.262, 23.124], [2.378, 5.806, 18.035], [1.198, 4.08, 18.079], [7.354, 11.013, 22.024], [0.987, 9.267, 21.737], [4.917, 4.013, 19.569], [10.158, 4.013, 19.568], [4.602, 8.934, 17.598], [6.618, 7.655, 16.071], [10.019, 2.267, 23.128], [3.632, 9.205, 19.476], [0.989, 2.27, 21.737], [3.516, 5.762, 21.539], [2.101, 7.516, 22.021], [10.148, 7.468, 19.655], [7.643, 2.311, 17.845], [0.987, 5.766, 21.735], [4.754, 6.024, 14.881], [3.007, 0.39, 13.09], [3.091, 9.149, 16.2], [6.347, 9.441, 14.956], [5.106, 5.85, 17.904], [9.797, 8.47, 17.394], [2.021, 3.933, 16.186], [3.621, 2.739, 15.996], [6.297, 10.941, 16.125], [2.147, 8.064, 11.742], [5.342, 3.886, 16.14], [8.864, 1.617, 15.397], [8.385, 9.054, 14.85], [8.659, 7.532, 16.037], [1.802, 7.691, 16.072], [4.356, 8.957, 14.655], [1.446, 5.539, 14.312], [2.324, 11.025, 16.161]]}, "run_times": ["melt and quench of 2 cells with the learned potential PET-MAD, 64 runs (162 atoms): 2,123 to 4,220 s each on 4 vCPUs (AMD EPYC, Intel Xeon).", "r²SCAN relaxation, 127 runs (162 atoms): 100 to 1,238 s each on 16 vCPUs (AMD EPYC, Intel Xeon).", "HSE06 single point, 4 runs (162 atoms): 411 to 592 s each on 16 vCPUs (AMD EPYC)."]}